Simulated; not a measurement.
{"material": "amorphous Si₀.₉Dy₀.₁O₁.₁₉N₀.₅₁ on 4H-SiC", "family": "amorphous insulators on GaN and silicon carbide", "design": {"channel": "4H-SiC", "host": "Si", "guest": "Dy", "share": 0.1, "nitrogen": 0.3}, "what": "one cell of amorphous Si₀.₉Dy₀.₁O₁.₁₉N₀.₅₁", "formula": "Dy4N22O51Si39", "method": "Quenched from the melt with the learned potential PET-MAD, which also gave the vibrations, and relaxed with its cell in r²SCAN (our DFT code). The gap with vibrations is from one snapshot, so its difference from the gap at rest is noisy. A gap is at Γ. It passes over one filled level for every 20 anions, and up to as many empty ones that are spread over fewer than ten atoms. The optical permittivity is from r²SCAN in VASP.", "check_against_measurements": {"summary": "Barriers for holes were compared with 18 photoemission values from three groups, mostly of simple oxides on GaN. A change of insulator within one group's values was 0.63 eV off, against 1.03 eV for predicting no change, but among the metal oxides alone it was hardly better than predicting no change. Barriers for electrons failed the same check (1.6 eV off, no better than no change), and oxynitrides, the interface's own dipole and the other properties are unchecked.", "properties": {"barrier for holes": {"bar": "missed, with an error in a change of 0.63 eV, where 0.5 was allowed and predicting no change gives 1.03", "least_change_taken_as_resolved": "0.65 eV"}}, "failed": {"barrier for electrons": "an error in a change of 1.63 eV, against a bar of 0.50 and 1.60 for predicting no change"}}, "known_limit": "Against 12 measured cases on GaN and SiC, ten of this method's conduction edges were within about 0.8 eV, as often high as low. MgO's was about 3 eV too low, and that of an oxide of Al and Ti 1.5 eV too high. So a change in the barrier for electrons between insulators was no better than predicting none. Where our DFT code holds a lanthanide's 4f shell in the core, it uses pslibrary's PAW files with an added f projector. That projector was set by agreement with VASP, so a repeat in VASP isn't wholly independent.", "caveats": ["The learned potential treated Dy as Y. DFT has Dy with its 4f shell in the core, so the edges leave out any 4f levels.", "By our own rule, a cell is partly crystallised if its cations' strongest Bragg peak is over half a perfect crystal's. Glassy ones have 0.15 to 0.4 of it, and some lie between.", "The hybrid's gaps of these glasses can miss those of real films by about 2 eV either way. Silica's is 9.9 eV against a measured 8.9 (Afanas'ev and Stesmans, 2000), and MgO's barriers on GaN are 2.3 eV for holes and 0.1 for electrons, against a measured 1.2 and 2.8 (Supardan and colleagues, 2019)."], "quench_ps": 13.8, "partly_crystallised": false, "density_g_cm3": 2.955, "optical_permittivity_zz": 2.736, "gap_ev": {"r2scan": 4.102, "hse06": 5.067, "dielectric_dependent_pbe0": 6.849, "dielectric_dependent_pbe0_with_vibrations": 6.785}, "cations": {"Dy": {"anions_around": 5.5, "median_bond_angstrom": 2.397}, "Si": {"anions_around": 3.923, "median_bond_angstrom": 1.645}}, "largest_force_left_ev_angstrom": 0.03, "structure_from_learned_potential": {"lattice_angstrom": [[11.69, 0.0, 0.0], [0.0, 11.69, 0.0], [0.0, 0.0, 11.69]], "sites_fractional": [["N", 0.5637, 0.666, 0.3349], ["O", 0.478, 0.9922, 0.5253], ["O", 0.8514, 0.7889, 0.417], ["N", 0.6058, 0.1172, 0.3686], ["Si", 0.409, 0.9367, 0.8245], ["Si", 0.7892, 0.8613, 0.5204], ["Si", 0.1694, 0.2532, 0.7599], ["Si", 0.5354, 0.1285, 0.08], ["N", 0.491, 0.2176, 0.1945], ["O", 0.0173, 0.7017, 0.5384], ["O", 0.2009, 0.1015, 0.4197], ["Si", 0.9251, 0.1316, 0.8115], ["O", 0.8455, 0.5781, 0.521], ["O", 0.7767, 0.7102, 0.187], ["Si", 0.0312, 0.4672, 0.8224], ["Si", 0.7828, 0.1981, 0.0351], ["Si", 0.7633, 0.5135, 0.6133], ["O", 0.3283, 0.4148, 0.4946], ["O", 0.458, 0.7708, 0.5143], ["Si", 0.8661, 0.8746, 0.7786], ["O", 0.2645, 0.193, 0.2205], ["Si", 0.0984, 0.9862, 0.188], ["O", 0.6139, 0.6738, 0.887], ["Si", 0.519, 0.3535, 0.7481], ["O", 0.8222, 0.1347, 0.152], ["N", 0.3984, 0.2245, 0.4209], ["Si", 0.4977, 0.8771, 0.0661], ["O", 0.8785, 0.533, 0.0877], ["O", 0.58, 0.8867, 0.3567], ["O", 0.7006, 0.204, 0.5468], ["N", 0.5012, 0.8671, 0.9177], ["O", 0.2848, 0.9437, 0.8852], ["O", 0.9321, 0.9934, 0.8142], ["Si", 0.3462, 0.2865, 0.5552], ["O", 0.7448, 0.5629, 0.7427], ["O", 0.4273, 0.2914, 0.8363], ["N", 0.2133, 0.5607, 0.0498], ["O", 0.0438, 0.1885, 0.7704], ["O", 0.9183, 0.4133, 0.8882], ["Si", 0.2817, 0.4947, 0.1588], ["Si", 0.9108, 0.1637, 0.2548], ["Si", 0.7309, 0.1173, 0.4446], ["O", 0.5666, 0.7708, 0.1224], ["Si", 0.2471, 0.5014, 0.4199], ["N", 0.5136, 0.4856, 0.805], ["O", 0.3998, 0.8727, 0.703], ["O", 0.0128, 0.6952, 0.1064], ["N", 0.8781, 0.8606, 0.6327], ["Si", 0.1063, 0.647, 0.0107], ["O", 0.2731, 0.9006, 0.5062], ["Si", 0.9008, 0.6401, 0.1757], ["Si", 0.8326, 0.4466, 0.9909], ["Si", 0.3092, 0.1376, 0.3432], ["O", 0.1483, 0.6497, 0.7115], ["N", 0.3514, 0.3816, 0.0876], ["O", 0.3558, 0.5963, 0.4126], ["O", 0.9475, 0.7668, 0.8228], ["O", 0.8087, 0.3818, 0.6204], ["Si", 0.3267, 0.9048, 0.2451], ["Dy", 0.5112, 0.4731, 0.459], ["O", 0.6444, 0.2943, 0.7479], ["Si", 0.0845, 0.7487, 0.7945], ["O", 0.8408, 0.1601, 0.3746], ["Si", 0.9117, 0.666, 0.4357], ["O", 0.1017, 0.8525, 0.6993], ["O", 0.2393, 0.184, 0.864], ["N", 0.1528, 0.3907, 0.8166], ["O", 0.5846, 0.3584, 0.3323], ["Si", 0.6406, 0.5466, 0.8356], ["O", 0.0015, 0.0566, 0.248], ["N", 0.3999, 0.1492, 0.0199], ["N", 0.3938, 0.0173, 0.3096], ["Si", 0.018, 0.8541, 0.5869], ["Si", 0.4158, 0.6602, 0.303], ["O", 0.6377, 0.5212, 0.5615], ["O", 0.832, 0.173, 0.7179], ["Dy", 0.0293, 0.432, 0.3347], ["O", 0.5586, 0.9939, 0.1082], ["N", 0.1538, 0.7643, 0.9262], ["O", 0.6737, 0.7829, 0.5343], ["O", 0.6268, 0.5481, 0.1515], ["Si", 0.5236, 0.2333, 0.3368], ["Si", 0.5748, 0.774, 0.4384], ["Si", 0.626, 0.8074, 0.8695], ["Dy", 0.5989, 0.3767, 0.1173], ["Si", 0.0773, 0.5835, 0.6093], ["Si", 0.7485, 0.264, 0.6611], ["N", 0.9403, 0.6019, 0.3104], ["N", 0.0436, 0.9356, 0.4793], ["N", 0.7321, 0.8761, 0.8247], ["Si", 0.3965, 0.886, 0.5647], ["Si", 0.1909, 0.895, 0.9692], ["O", 0.7524, 0.9885, 0.4861], ["N", 0.2117, 0.4649, 0.284], ["Si", 0.6406, 0.6745, 0.1964], ["N", 0.6411, 0.1984, 0.0176], ["N", 0.2468, 0.2425, 0.6399], ["O", 0.7053, 0.4783, 0.9423], ["O", 0.363, 0.7846, 0.2987], ["N", 0.1185, 0.9751, 0.0534], ["Dy", 0.3122, 0.4555, 0.9046], ["Si", 0.5165, 0.0052, 0.3904], ["O", 0.7992, 0.3363, 0.0697], ["O", 0.9914, 0.5088, 0.6922], ["O", 0.0452, 0.5852, 0.8994], ["Si", 0.1698, 0.9642, 0.4325], ["O", 0.3615, 0.8851, 0.1077], ["O", 0.4409, 0.0699, 0.8055], ["Si", 0.3586, 0.243, 0.1277], ["Si", 0.3741, 0.1682, 0.8785], ["O", 0.9753, 0.2827, 0.2504], ["O", 0.3921, 0.5807, 0.1947], ["O", 0.4712, 0.3319, 0.6155], ["O", 0.8745, 0.1703, 0.9358], ["N", 0.1261, 0.5133, 0.4955], ["N", 0.1869, 0.9252, 0.2812]]}, "structure_after_r2scan": {"lattice_angstrom": [[11.717, 0.193, 0.318], [0.193, 11.996, 0.027], [0.318, 0.027, 11.482]], "sites_fractional": [["N", 0.5577, 0.6709, 0.3332], ["O", 0.4752, 0.9894, 0.5295], ["O", 0.8541, 0.7855, 0.4166], ["N", 0.6066, 0.1141, 0.3712], ["Si", 0.4039, 0.9362, 0.8296], ["Si", 0.7841, 0.8565, 0.5216], ["Si", 0.1718, 0.2514, 0.7663], ["Si", 0.5421, 0.1294, 0.0765], ["N", 0.4944, 0.2154, 0.1956], ["O", 0.017, 0.7021, 0.5337], ["O", 0.1991, 0.1056, 0.4299], ["Si", 0.931, 0.1292, 0.8085], ["O", 0.8573, 0.5735, 0.522], ["O", 0.7743, 0.7053, 0.1888], ["Si", 0.03, 0.467, 0.8246], ["Si", 0.7867, 0.205, 0.0367], ["Si", 0.7671, 0.503, 0.6027], ["O", 0.3328, 0.4162, 0.4924], ["O", 0.4519, 0.7746, 0.5165], ["Si", 0.864, 0.875, 0.7826], ["O", 0.268, 0.2006, 0.2287], ["Si", 0.0973, 0.9876, 0.1947], ["O", 0.6041, 0.6704, 0.8687], ["Si", 0.523, 0.3521, 0.7435], ["O", 0.8278, 0.1479, 0.1561], ["N", 0.3987, 0.2215, 0.4245], ["Si", 0.5042, 0.8814, 0.065], ["O", 0.8734, 0.5328, 0.0863], ["O", 0.5796, 0.8869, 0.3535], ["O", 0.6981, 0.1915, 0.5562], ["N", 0.4976, 0.8655, 0.916], ["O", 0.2783, 0.9446, 0.8963], ["O", 0.9255, 0.9938, 0.8096], ["Si", 0.3529, 0.2907, 0.5554], ["O", 0.7414, 0.5467, 0.7349], ["O", 0.4313, 0.2853, 0.8294], ["N", 0.2189, 0.5586, 0.0447], ["O", 0.055, 0.1771, 0.7725], ["O", 0.9135, 0.4166, 0.8869], ["Si", 0.2889, 0.5, 0.1569], ["Si", 0.9114, 0.1745, 0.2592], ["Si", 0.7275, 0.1092, 0.448], ["O", 0.5734, 0.7724, 0.1152], ["Si", 0.2492, 0.5009, 0.4196], ["N", 0.5107, 0.4794, 0.8051], ["O", 0.3908, 0.8734, 0.7082], ["O", 0.0103, 0.6901, 0.1011], ["N", 0.8713, 0.8552, 0.6337], ["Si", 0.1093, 0.642, 0.0056], ["O", 0.2687, 0.9093, 0.513], ["Si", 0.8992, 0.636, 0.1729], ["Si", 0.8247, 0.4505, 0.9926], ["Si", 0.31, 0.1395, 0.35], ["O", 0.1451, 0.6493, 0.7053], ["N", 0.3632, 0.3848, 0.0891], ["O", 0.3509, 0.598, 0.4144], ["O", 0.9475, 0.7698, 0.8273], ["O", 0.8138, 0.373, 0.6008], ["Si", 0.3313, 0.9105, 0.2517], ["Dy", 0.5139, 0.4794, 0.4529], ["O", 0.6516, 0.2999, 0.746], ["Si", 0.0835, 0.7495, 0.7891], ["O", 0.8389, 0.1553, 0.3805], ["Si", 0.9155, 0.6646, 0.4335], ["O", 0.0968, 0.8495, 0.6912], ["O", 0.2423, 0.1912, 0.8749], ["N", 0.1486, 0.3857, 0.8203], ["O", 0.5806, 0.3535, 0.3317], ["Si", 0.6344, 0.541, 0.8314], ["O", 0.0106, 0.0756, 0.2509], ["N", 0.4072, 0.1556, 0.021], ["N", 0.3956, 0.0196, 0.3142], ["Si", 0.0126, 0.8509, 0.5814], ["Si", 0.4108, 0.6656, 0.3038], ["O", 0.6474, 0.5164, 0.5447], ["O", 0.8459, 0.1798, 0.7138], ["Dy", 0.0328, 0.4343, 0.3389], ["O", 0.5651, 0.9955, 0.0983], ["N", 0.1546, 0.758, 0.9177], ["O", 0.6682, 0.7819, 0.5316], ["O", 0.6245, 0.5482, 0.154], ["Si", 0.5253, 0.2302, 0.3378], ["Si", 0.5707, 0.7765, 0.4367], ["Si", 0.6222, 0.8005, 0.8655], ["Dy", 0.5904, 0.3801, 0.1133], ["Si", 0.0733, 0.5853, 0.6086], ["Si", 0.756, 0.2609, 0.6551], ["N", 0.9438, 0.5994, 0.3062], ["N", 0.0392, 0.9382, 0.4778], ["N", 0.7313, 0.8708, 0.8387], ["Si", 0.3901, 0.8894, 0.5686], ["Si", 0.1785, 0.8849, 0.9671], ["O", 0.747, 0.9811, 0.4858], ["N", 0.2164, 0.4666, 0.2834], ["Si", 0.639, 0.6731, 0.1929], ["N", 0.6482, 0.2001, 0.0157], ["N", 0.2554, 0.2446, 0.6448], ["O", 0.6975, 0.482, 0.9439], ["O", 0.3573, 0.7884, 0.3044], ["N", 0.099, 0.9522, 0.061], ["Dy", 0.3105, 0.4462, 0.9006], ["Si", 0.5171, 0.0054, 0.3916], ["O", 0.7916, 0.3414, 0.0705], ["O", 0.9899, 0.5129, 0.6964], ["O", 0.0473, 0.5796, 0.9015], ["Si", 0.1676, 0.9727, 0.4387], ["O", 0.3704, 0.8926, 0.1141], ["O", 0.4363, 0.0647, 0.8063], ["Si", 0.3648, 0.2475, 0.1326], ["Si", 0.3771, 0.1687, 0.8798], ["O", 0.9667, 0.2934, 0.2599], ["O", 0.3896, 0.59, 0.1922], ["O", 0.4781, 0.3367, 0.6093], ["O", 0.8827, 0.1742, 0.9355], ["N", 0.1251, 0.5122, 0.4958], ["N", 0.191, 0.9375, 0.2857]]}, "run_times": ["r²SCAN and HSE06 on the channel's crystal in our DFT code (8 atoms): 8 s on 16 vCPUs (Intel Xeon).", "melt, quench and vibrations of the glass with PET-MAD, 6 runs (116 atoms): 1,328 to 1,406 s each on 4 vCPUs (Intel Xeon).", "r²SCAN relaxation of the glass in our DFT code, 6 runs (116 atoms): 171 to 316 s each on 16 vCPUs (Intel Xeon).", "levels of the glass in our DFT code, once with HSE06 and twice with dielectric-dependent PBE0, 6 runs (116 atoms): 232 to 389 s each on 16 vCPUs (Intel Xeon).", "melt and quench of the insulator on the channel with PET-MAD, 10 runs (289 atoms): 1,387 to 4,582 s each on 16 vCPUs (AMD EPYC).", "r²SCAN relaxation of the stack in our DFT code, 10 runs (385 atoms): 155 to 353 s each on 16 vCPUs (Intel Xeon)."]}